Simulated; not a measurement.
{"series": "Ions by the loss of X from Ni(dmamp)X, in the gas", "what_changes": "the ligand X", "about": "These values are gathered from the members' own records, and the series may have further members that aren't given here. A pair of members is compared in the methods that have both. The methods disagree on it if two put it in opposite orders, each by more than any stated margin, and it's otherwise too close to tell if one is within that margin. Signs are counted likewise. A percentage is null where the mean size is within the margin. Agreement between methods doesn't show that they're right.", "quantities": [{"quantity": "the threshold at 0 K of dissociative attachment, with the electron on what is lost, in eV", "methods_and_checks": ["A threshold is the least energy that an electron has to bring for the parts at rest, with no barrier or resonance calculated, and a negative one means that the step gives out energy. Single points in PySCF, in a triple-zeta basis with diffuse functions (quadruple zeta for CCSD(T)), on ωB97X-D3(BJ) structures, with a shared spin–orbit shift and, unless the value is vertical, zero-point energy. A member may never have been made. Each ion has the lowest form that any start reached. Other isomers weren't searched for, and may lie lower. Thresholds of attachment aren't checked against measurements."], "members": [{"member": "e⁻ + NiH(dmamp) → Ni(dmamp) + H⁻ (X = H)", "note": "In the reference determinant of B2GP-PLYP-D3(BJ), Ni(dmamp) is a mixture of spins (⟨S²⟩ is 1.64, against 0.75 for a pure doublet), which makes B2GP-PLYP-D3(BJ) less sure. In B2GP-PLYP-D3(BJ), Ni(dmamp) slid away from the electronic state that it started in.", "ωB97M-V": 2.06, "PBE0-D3(BJ)": 2.22, "r²SCAN-D4": 2.32, "B2GP-PLYP-D3(BJ)": 2.87}, {"member": "e⁻ + NiF(dmamp) → Ni(dmamp) + F⁻ (X = F)", "note": "In the reference determinant of B2GP-PLYP-D3(BJ), Ni(dmamp) is a mixture of spins (⟨S²⟩ is 1.64, against 0.75 for a pure doublet), which makes B2GP-PLYP-D3(BJ) less sure. In B2GP-PLYP-D3(BJ), Ni(dmamp) slid away from the electronic state that it started in.", "ωB97M-V": 1.95, "PBE0-D3(BJ)": 2.06, "r²SCAN-D4": 2.23, "B2GP-PLYP-D3(BJ)": 2.6}, {"member": "e⁻ + Ni(OH)(dmamp) → Ni(dmamp) + OH⁻ (X = OH, hydroxo)", "note": "In the reference determinant of B2GP-PLYP-D3(BJ), Ni(dmamp) is a mixture of spins (⟨S²⟩ is 1.64, against 0.75 for a pure doublet), which makes B2GP-PLYP-D3(BJ) less sure. In B2GP-PLYP-D3(BJ), Ni(dmamp) slid away from the electronic state that it started in.", "ωB97M-V": 2.44, "PBE0-D3(BJ)": 2.56, "r²SCAN-D4": 2.72, "B2GP-PLYP-D3(BJ)": 3.09}, {"member": "e⁻ + Ni(dmamp)2 → Ni(dmamp) + dmamp⁻ (X = dmamp, 1-dimethylamino-2-methyl-2-propoxo)", "note": "In the reference determinant of B2GP-PLYP-D3(BJ), Ni(dmamp) is a mixture of spins (⟨S²⟩ is 1.64, against 0.75 for a pure doublet), which makes B2GP-PLYP-D3(BJ) less sure. In B2GP-PLYP-D3(BJ), Ni(dmamp) slid away from the electronic state that it started in.", "ωB97M-V": 2.61, "PBE0-D3(BJ)": 2.52, "r²SCAN-D4": 2.83, "B2GP-PLYP-D3(BJ)": 3.39}], "agreement": {"margin": 0.05, "all methods": {"on_each_member's_sign": {"agree": 4, "disagree": 0}, "on_each_pair's_order": {"agree": 5, "disagree": 0, "too_close_to_tell": 1}}, "PBE0-D3(BJ) against ωB97M-V": {"on_each_member's_sign": {"agree": 4, "disagree": 0}, "on_each_pair's_order": {"agree": 5, "disagree": 0, "too_close_to_tell": 1}, "mean_difference": 0.075, "mean_absolute_difference_as_percent_of_the_mean_size": 5.3, "mean_absolute_difference_in_changes_between_members_as_percent_of_their_mean_size": 32.2}, "r²SCAN-D4 against ωB97M-V": {"on_each_member's_sign": {"agree": 4, "disagree": 0}, "on_each_pair's_order": {"agree": 6, "disagree": 0}, "mean_difference": 0.26, "mean_absolute_difference_as_percent_of_the_mean_size": 11.5, "mean_absolute_difference_in_changes_between_members_as_percent_of_their_mean_size": 8.5}, "B2GP-PLYP-D3(BJ) against ωB97M-V": {"on_each_member's_sign": {"agree": 4, "disagree": 0}, "on_each_pair's_order": {"agree": 6, "disagree": 0}, "mean_difference": 0.723, "mean_absolute_difference_as_percent_of_the_mean_size": 31.9, "mean_absolute_difference_in_changes_between_members_as_percent_of_their_mean_size": 25.8}}}, {"quantity": "the threshold at 0 K of dissociative ionisation, in eV", "methods_and_checks": ["A threshold is the least energy that an electron has to bring for the parts at rest, with no barrier or resonance calculated, and a negative one means that the step gives out energy. Single points in PySCF, in a triple-zeta basis with diffuse functions (quadruple zeta for CCSD(T)), on ωB97X-D3(BJ) structures, with a shared spin–orbit shift and, unless the value is vertical, zero-point energy. A member may never have been made. Each ion has the lowest form that any start reached. Other isomers weren't searched for, and may lie lower. The check that follows covers only the members that are marked as within it. On 16 measured thresholds of dissociative ionisation (of halomethanes, three hydrides and three carbonyls), ωB97M-V is off by a mean of 0.25 eV (2.1%), which passes the limit of 3% that was set beforehand, as do its trends."], "members": [{"member": "e⁻ + NiH(dmamp) → Ni(dmamp)⁺ + H + 2 e⁻ (X = H)", "ωB97M-V": 9.19, "PBE0-D3(BJ)": 9.0, "r²SCAN-D4": 9.09, "B2GP-PLYP-D3(BJ)": 9.12}, {"member": "e⁻ + NiF(dmamp) → Ni(dmamp)⁺ + F + 2 e⁻ (X = F)", "ωB97M-V": 11.66, "PBE0-D3(BJ)": 11.48, "r²SCAN-D4": 11.61, "B2GP-PLYP-D3(BJ)": 11.68}, {"member": "e⁻ + Ni(OH)(dmamp) → Ni(dmamp)⁺ + OH + 2 e⁻ (X = OH, hydroxo)", "ωB97M-V": 10.51, "PBE0-D3(BJ)": 10.34, "r²SCAN-D4": 10.43, "B2GP-PLYP-D3(BJ)": 10.56}, {"member": "e⁻ + Ni(dmamp)2 → Ni(dmamp)⁺ + dmamp + 2 e⁻ (X = dmamp, 1-dimethylamino-2-methyl-2-propoxo)", "ωB97M-V": 10.91, "PBE0-D3(BJ)": 10.46, "r²SCAN-D4": 10.61, "B2GP-PLYP-D3(BJ)": 11.16}], "agreement": {"margin": 0.05, "all methods": {"on_each_member's_sign": {"agree": 4, "disagree": 0}, "on_each_pair's_order": {"agree": 6, "disagree": 0}}, "PBE0-D3(BJ) against ωB97M-V": {"on_each_member's_sign": {"agree": 4, "disagree": 0}, "on_each_pair's_order": {"agree": 6, "disagree": 0}, "mean_difference": -0.247, "mean_absolute_difference_as_percent_of_the_mean_size": 2.3, "mean_absolute_difference_in_changes_between_members_as_percent_of_their_mean_size": 10.9}, "r²SCAN-D4 against ωB97M-V": {"on_each_member's_sign": {"agree": 4, "disagree": 0}, "on_each_pair's_order": {"agree": 6, "disagree": 0}, "mean_difference": -0.133, "mean_absolute_difference_as_percent_of_the_mean_size": 1.3, "mean_absolute_difference_in_changes_between_members_as_percent_of_their_mean_size": 9.9}, "B2GP-PLYP-D3(BJ) against ωB97M-V": {"on_each_member's_sign": {"agree": 4, "disagree": 0}, "on_each_pair's_order": {"agree": 6, "disagree": 0}, "mean_difference": 0.0625, "mean_absolute_difference_as_percent_of_the_mean_size": 0.9, "mean_absolute_difference_in_changes_between_members_as_percent_of_their_mean_size": 12.7}}}, {"quantity": "the threshold at 0 K of dissociative attachment, with the electron on what remains, in eV", "methods_and_checks": ["A threshold is the least energy that an electron has to bring for the parts at rest, with no barrier or resonance calculated, and a negative one means that the step gives out energy. Single points in PySCF, in a triple-zeta basis with diffuse functions (quadruple zeta for CCSD(T)), on ωB97X-D3(BJ) structures, with a shared spin–orbit shift and, unless the value is vertical, zero-point energy. A member may never have been made. Each ion has the lowest form that any start reached. Other isomers weren't searched for, and may lie lower. Thresholds of attachment aren't checked against measurements."], "members": [{"member": "e⁻ + NiH(dmamp) → Ni(dmamp)⁻ + H (X = H)", "note": "The methods disagree on the spin of Ni(dmamp)⁻: the singlet is lower in B2GP-PLYP-D3(BJ), by up to 0.69 eV. The relaxed Ni(dmamp)⁻ is taken as the triplet in every method. In B2GP-PLYP-D3(BJ), Ni(dmamp)⁻ slid away from the electronic state that it started in.", "ωB97M-V": 2.57, "PBE0-D3(BJ)": 2.42, "r²SCAN-D4": 2.51, "B2GP-PLYP-D3(BJ)": 2.88}, {"member": "e⁻ + NiF(dmamp) → Ni(dmamp)⁻ + F (X = F)", "note": "The methods disagree on the spin of Ni(dmamp)⁻: the singlet is lower in B2GP-PLYP-D3(BJ), by up to 0.69 eV. The relaxed Ni(dmamp)⁻ is taken as the triplet in every method. In B2GP-PLYP-D3(BJ), Ni(dmamp)⁻ slid away from the electronic state that it started in.", "ωB97M-V": 5.03, "PBE0-D3(BJ)": 4.9, "r²SCAN-D4": 5.03, "B2GP-PLYP-D3(BJ)": 5.45}, {"member": "e⁻ + Ni(OH)(dmamp) → Ni(dmamp)⁻ + OH (X = OH, hydroxo)", "note": "The methods disagree on the spin of Ni(dmamp)⁻: the singlet is lower in B2GP-PLYP-D3(BJ), by up to 0.69 eV. The relaxed Ni(dmamp)⁻ is taken as the triplet in every method. In B2GP-PLYP-D3(BJ), Ni(dmamp)⁻ slid away from the electronic state that it started in.", "ωB97M-V": 3.89, "PBE0-D3(BJ)": 3.76, "r²SCAN-D4": 3.85, "B2GP-PLYP-D3(BJ)": 4.32}, {"member": "e⁻ + Ni(dmamp)2 → Ni(dmamp)⁻ + dmamp (X = dmamp, 1-dimethylamino-2-methyl-2-propoxo)", "note": "The methods disagree on the spin of Ni(dmamp)⁻: the singlet is lower in B2GP-PLYP-D3(BJ), by up to 0.69 eV. The relaxed Ni(dmamp)⁻ is taken as the triplet in every method. The double hybrid lies 0.63 eV outside the other functionals' range for this value. Either side may be wrong, as where one determinant describes a species badly. Its own record has more doubts.", "ωB97M-V": 4.29, "PBE0-D3(BJ)": 3.88, "r²SCAN-D4": 4.03, "B2GP-PLYP-D3(BJ)": 4.92}], "agreement": {"margin": 0.05, "all methods": {"on_each_member's_sign": {"agree": 4, "disagree": 0}, "on_each_pair's_order": {"agree": 6, "disagree": 0}}, "PBE0-D3(BJ) against ωB97M-V": {"on_each_member's_sign": {"agree": 4, "disagree": 0}, "on_each_pair's_order": {"agree": 6, "disagree": 0}, "mean_difference": -0.205, "mean_absolute_difference_as_percent_of_the_mean_size": 5.2, "mean_absolute_difference_in_changes_between_members_as_percent_of_their_mean_size": 11.1}, "r²SCAN-D4 against ωB97M-V": {"on_each_member's_sign": {"agree": 4, "disagree": 0}, "on_each_pair's_order": {"agree": 6, "disagree": 0}, "mean_difference": -0.09, "mean_absolute_difference_as_percent_of_the_mean_size": 2.3, "mean_absolute_difference_in_changes_between_members_as_percent_of_their_mean_size": 10.3}, "B2GP-PLYP-D3(BJ) against ωB97M-V": {"on_each_member's_sign": {"agree": 4, "disagree": 0}, "on_each_pair's_order": {"agree": 6, "disagree": 0}, "mean_difference": 0.448, "mean_absolute_difference_as_percent_of_the_mean_size": 11.3, "mean_absolute_difference_in_changes_between_members_as_percent_of_their_mean_size": 12.5}}}]}